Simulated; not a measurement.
{"formula": "CrSb", "space_group": "P6_3/mmc", "property": "optical response and colour of a metal", "method": {"name": "r²SCAN", "program": "dft", "known_error": "In our tests on 21 metals, its reflectance near 633 nm missed the measured one by 4 percentage points in the median, but by 19 to 28 in copper, TiN and AuAl₂, and in an earlier test by 38 in VN."}, "notes": ["The spectrum is that of independent particles, without local fields or spin–orbit coupling. The free electrons' damping isn't calculated, but taken as 0.1 eV. The transitions between bands are smeared by 0.1 eV, and their lifetimes, which would smooth peaks and dips, are left out.", "A reflectance is a flat surface's at normal incidence, and the colour is that of its mirror reflection in daylight. They and ε are means over polarisations. The film is free-standing and has that mean ε, and the sunlight is AM1.5G. The sphere is far smaller than the wavelength, and a value for a range is a mean over photon energy. The dip is the lowest clear local minimum from 390 to 750 nm, and its place is only rough.", "These are the figures of the magnetic order that is given, and can change much with that order. The plasma energy and colour can be far off if the moments are false.", "The lowest plasmon is taken as the first energy at which ε₁ rises through zero with an ε₂ under 2, or under 5 if that zero is sharp. The strongest peak of energy loss can lie far higher. Over 8 eV ε₁ often grazes zero, so the plasmon can be many eV wide, and another zero could have counted. Its energy hasn't been tested against measurement.", "The remaining notes are on the crystal's structure and ground state.", "r²SCAN can give a metal moments that are too large, or that the real one lacks, and can choose the wrong order.", "r²SCAN's large moments on Cr made several metals' volumes over 5% too large in our tests."], "caution": "The crystal's structure or ground state is in some doubt; see the notes after the results.", "values": {"unscreened_plasma_energy_of_free_electrons_eV": 2.99, "least_unscreened_plasma_energy_over_polarisations_eV": 2.92, "polarisation_of_plasmon_and_onset": "none, as they are those of the mean ε", "lowest_plasmon_eV": 17.11, "interband_onset_eV": null, "reflectance_percent": {"450 nm": 48, "550 nm": 51, "633 nm": 48, "650 nm": 48}, "permittivity_at_633_nm": {"ε1": 9.9, "ε2": 19}, "dip_in_reflectance": {"wavelength_nm": 440, "reflectance_percent": 47}, "interband_ε2": {"0.5 eV": 41, "0.75 eV": 28, "1 eV": 18, "1.25 eV": 13, "1.5 eV": 16, "2 eV": 19, "3 eV": 17, "5 eV": 9.5}, "colour_CIELAB": {"L*": 76, "a*": -2, "b*": 2, "C*": 2}, "sunlight_absorbed_by_an_opaque_piece_percent": 50, "daylight_through_a_10_nm_film_percent": 22, "width_of_hyperbolic_range_eV": 0.0, "absorption_of_a_small_sphere_in_water_um2_per_um3": {"400 to 700 nm": 12, "700 to 1350 nm": 5.6}, "mean_interband_ε2_from_800_to_2500_nm": 21}, "structure": {"cell": {"a": 4.171, "c": 5.541}, "sites": [["Cr", "2a", 0, 0, 0], ["Sb", "2c", "1/3", "2/3", 0.25]], "relaxed_in": "r²SCAN", "starting_structure": "a measured one from the Crystallography Open Database"}, "ground_state": {"method": "r²SCAN", "program": "dft", "energy_above_hull_meV_per_atom": 0, "magnetic_order": "antiferromagnetic"}, "notes_on_the_results": {"notes": ["The free electrons' plasma energy is 2.99 eV (2.9 across c and 3.1 along c). The mean ε₁ first rises through zero at 0.98 eV, but with an ε₂ of 20 that is too damped to count as a plasmon. The lowest zero that is sharp, or has little loss, is the plasmon at 17.11 eV.", "Up to 8 eV, the mean ε₂ of the transitions between bands has a local peak of 22 at 2.2 eV. It is already over 1 at 0.3 eV, the lowest energy that is looked at, so no onset is given. A clear window, in which it stays under 1 just above the plasmon, is looked for only where the plasmon lies under 5 eV.", "Between 0.5 and 5 eV, a small sphere of it in water absorbs with its most prominent peak at 1.17 eV, where its cross-section for each volume is 6.5 μm² per μm³ and ε is 1.9 + 15i for the polarisation that absorbs most. By 5 eV that cross-section has risen further, to 58. The sphere's plasmon needs ε₁ near −3.5 and a small ε₂.", "From 3.46 eV to 3.84 eV, ε₁ is negative for one polarisation and positive for another, and that is the widest of several such stretches. But to count as hyperbolic it has to be larger in size than ε₂ in both, and no such range is 0.05 eV wide. Within that stretch it comes nearest at 3.64 eV, where ε is 1.2 + 12i across c and −2.4 + 13i along c.", "The remaining notes are on the crystal's structure and ground state.", "Its volume ends 5% larger than in the measured structure from which it began, which is beyond the usual error."]}, "run_times": {"this_property": ["r²SCAN single point with independent-particle optics (4 atoms, 3,072 k-points, 35 empty bands, spin-polarised): 13 min on 16 vCPUs (AMD EPYC)."]}}